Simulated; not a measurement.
{"formula": "Ba2YTaO6", "space_group": "Fm-3m", "property": "point defect", "of": {"defect": "K on Ba's site"}, "method": {"name": "DD-RSH-CAM supercell at one k-point, with the atoms held where r²SCAN left them after a search in PBEsol, and corrected for its size", "program": "VASP 6.6.1, with our DFT code for the band gap and the permittivities, and pydefect 0.10.1 for the correction", "known_error": "Four deep acceptors' levels were 0.4 to 1.2 eV deeper than measured."}, "notes": ["Charges from +1 to −1 were calculated, in a supercell of 60 atoms whose images lie 10.4 Å apart. There, at one mean-value k-point, away from Γ, VASP relaxed nine defect structures with PBEsol, and then, with r²SCAN, the best at each charge that the defect held. A relaxation stops, often at its first step in the second functional, once it is predicted to gain under 4 meV more in the first or 8 meV in the second, and that gain is counted. One that runs out of steps may have up to 50 meV left. The size correction (after Kumagai and Oba) uses a static permittivity of 44.", "This K has no valence electron left to give once the defect's charge is −1, so at +1 the further holes are on the host's atoms. Only the nearest neighbours are listed, so longer bonds may be left out.", "The remaining notes are on the crystal's structure and ground state.", "In a wide-gap oxide of Ti, V, Nb, Ta, Mo or W, the gap in r²SCAN is typically 0 to 15% below the measured edge of absorption, by our tests."], "caution": "Some of these results are doubtful; see the notes after them.", "structure": {"cell": {"a": 8.458}, "sites": [["Ba", "8c", 0.25, 0.25, 0.25], ["Y", "4a", 0, 0, 0], ["Ta", "4b", 0.5, 0.5, 0.5], ["O", "24e", 0.2643, 0, 0]], "relaxed_in": "r²SCAN", "starting_structure": "a calculated one from the Materials Project"}, "values": {"host_band_gap_eV": 6.22, "stable_charges": null, "transition_levels": [{"charges": "+1/-1", "above_valence_band_eV": null, "below_conduction_band_eV": null}]}, "ground_state": {"method": "r²SCAN", "program": "our DFT code", "energy_above_hull_meV_per_atom": 0, "magnetic_order": "none"}, "notes_on_the_results": {"notes": ["The perfect crystal gains by a distortion that a defect or a carrier set off in another calculation, so it is probably unstable at 0 K, and these numbers are for the undistorted form.", "VASP then ran DD-RSH-CAM on three of the defect's structures and on the perfect cell, with the atoms held. Those are the states that were stable in r²SCAN or might become so, and the hybrid hasn't tested any other charge. The valence-band top is the perfect cell's highest level, moved by r²SCAN's step from its k-point to the true top, and the gap of 6.2 eV is DD-RSH-CAM's by our DFT code. These values leave out spin–orbit coupling, which narrows the ground state's gap by 0.07 eV. DD-RSH-CAM's share of exact exchange falls from 100% at short range to 24% at long range, which is the inverse of the crystal's electronic permittivity, and is half way between at 0.3 Å. Where a band edge is made of d levels whose shell isn't full, DD-RSH-CAM's gap can be far too wide: by 1 to 3 eV in the monoxides from MnO to NiO (Liu et al., 2020, J. Phys.: Condens. Matter 32, 015502). In our tests it is 0.7 eV too wide in TiO₂, whose shell is empty, and in LiCoO₂, whose cobalt has no moment, it is 6.5 eV where HSE06 gives 4.2.", "The study in r²SCAN has these doubts. A hole traps itself beside it by 0.60 eV, and in the perfect crystal by 0.47 eV, so the defect hardly binds it, and the energy and levels at a charge of 0 aren't counted. The hybrid ran only on its structures, so a level beside a charge of 0 isn't settled here either.", "As the Fermi level rises through the gap, the defect's charge seems to go from +1 to −1. (+1/−1) isn't settled, and came out 1.34 eV above the valence-band top and 4.88 eV below the conduction-band bottom. It takes more than one electron at once, but there the charge 0 lies 0.03 eV higher, so near that a negative U isn't shown.", "Counting from the valence-band top, the study from r²SCAN's energies, in HSE06's gap of 5.0 eV, has (+1/0) unsettled at 0.24 eV; (0/−1) at 0.60 eV. That puts (0/−1) 4.37 eV below HSE06's conduction-band bottom. That study's energy at a charge of 0 isn't plain r²SCAN's, whose self-interaction tends to spread a carrier. The trapped hole's energy is taken from its orbital, as calculated in the same structure without that carrier. Not all of that study's levels are settled.", "At a charge of −1, it has 12 O at 3.04 to 3.08 Å, 4 Y at 3.63 Å and 4 Ta at 3.66 Å, where Ba had 12 O at 2.99 Å, 4 Y at 3.66 Å and 4 Ta at 3.66 Å. At a charge of +1, it has 12 O at 2.69 to 3.24 Å, where Ba had 12 O at 2.99 Å, and 2 O atoms have moved 0.7 to 0.8 Å towards the defect's site, and two O have formed a bond of 1.52 Å.", "At a charge of +1, DD-RSH-CAM leaves a force of 1.0 eV/Å, net of any in the perfect cell, on an atom, so that state might gain up to some tenths of an eV by relaxing. With self-interaction taken out, the study in r²SCAN traps a hole 0.60 eV from the valence-band top, at a charge of 0. Methods can differ by half an eV or more on such a carrier, even on one structure.", "Another form of this crystal is 1 meV per atom lower, so this one may be unstable to a distortion that this supercell can't hold."]}, "run_times": {"this_property": ["Our DFT code, r²SCAN DFPT permittivity and Born charges with their ground state (10 atoms, 4×4×4 k-mesh, further k-points of its own for the field's response): 17 s on 4 vCPUs (AMD EPYC).", "Our DFT code, RPA@r²SCAN dielectric matrix at one q-point with its ground state (10 atoms, 4 k-points, 631 empty bands, 150 eV screening cutoff): 8 s on 16 vCPUs (AMD EPYC).", "Our DFT code, DD-RSH-CAM single point (10 atoms, 4×4×4 k-mesh): 16 s on 16 vCPUs (AMD EPYC).", "Our DFT code, HSE06 single point (10 atoms, 4×4×4 k-mesh): 15 s on 16 vCPUs (AMD EPYC).", "Our DFT code, r²SCAN single point with band energies (10 atoms, 5×5×5 k-mesh, bands at 4 k-points): 6 s on 4 vCPUs (AMD EPYC).", "Our DFT code, r²SCAN DFPT Γ-point phonons, permittivity and Born charges with their ground state (10 atoms, 4×4×4 k-mesh, further k-points of its own for the field's response): 40 s on 4 vCPUs (Intel Xeon).", "pydefect, finite-size charge corrections, 17 runs: 2 to 3 s each on 4 vCPUs, summing to 37 s.", "Its runs, timed or not, include those on the perfect crystal, and the semilocal search for the defect's structures."]}}